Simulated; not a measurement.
{"formula": "EuZnGeS4", "space_group": "Fddd", "property": "relaxed structure and ground state", "method": {"name": "revPBE+D3", "program": "dft", "in_general": "The crystal is relaxed with density functional theory in a plane-wave PAW code, using revPBE+D3, with spin. That is revPBE, a GGA functional, with the D3(BJ) correction for dispersion forces. DFT starts from a learned potential's guess (PET-MAD or PET-OMat) where that lies near the starting structure, and from the starting structure too where the guess goes far. A few collinear magnetic orders are tried wherever a moment survives, and the relaxation keeps the starting symmetry unless such an order lowers it. All this is at 0 K, for perfectly ordered crystals, without zero-point energy, spin–orbit coupling or a Hubbard U.", "caveats": ["The ground state's runs didn't search the filling of the open d or f shell, so a state of lower energy, perhaps with a gap, may have been missed.", "Its measured Zn–S and Ge–S bonds are about equally long, so Zn and Ge are probably mixed in the real crystal. Here they are ordered."]}, "notes": ["Eu's 4f electrons are in the valence. Functionals often place such levels poorly, and we haven't tested revPBE+D3 on them."], "values": {"volume_Å3_per_atom": 21.52, "density_g_per_cm3": 4.61, "formation_energy_eV_per_atom": -1.031, "band_gap_eV": 0.0, "magnetic_order": "antiferromagnetic", "net_spin_moment_μB_per_formula_unit": 0.0, "largest_atomic_spin_moment_μB": 6.7}, "structure": {"origin_choice": 2, "cell": {"a": 12.046, "b": 20.022, "c": 19.984}, "sites": [["Eu", "8a", 0.125, 0.125, 0.125], ["Eu", "8b", 0.125, 0.125, 0.625], ["Eu", "16g", 0.125, 0.125, 0.3713], ["Zn", "32h", 0.0852, 0.2974, 0.2459], ["Ge", "32h", 0.1319, 0.2588, 0.754], ["S", "32h", 0.0096, -0.0019, 0.9078], ["S", "32h", 0.0081, 0.2511, 0.6645], ["S", "32h", -0.0006, 0.3427, 0.5001], ["S", "32h", 0.0147, 0.0843, 0.7507]], "relaxed_in": "revPBE+D3", "starting_structure": "a measured one from the Crystallography Open Database", "before_relaxation": {"space_group": "Fddd", "origin_choice": 2, "cell": {"a": 12.234, "b": 20.398, "c": 20.682}, "sites": [["Eu", "8a", 0.125, 0.125, 0.125], ["Eu", "8b", 0.125, 0.125, 0.625], ["Eu", "16g", 0.125, 0.125, 0.3732], ["Zn", "32h", 0.0862, 0.3041, 0.2498], ["Ge", "32h", 0.1241, 0.2625, 0.7505], ["S", "32h", 0.0007, 0, 0.9167], ["S", "32h", 0.0013, 0.2503, 0.667], ["S", "32h", 0.0044, 0.345, 0.4991], ["S", "32h", 0.0149, 0.0794, 0.7512]]}}, "measured": ["Measured at 296 K: a = 12.234 Å, b = 20.398 Å and c = 20.682 Å (Chi et al., RSC Advances, 2017; COD 7227463). The relaxed volume is 6.6% smaller. In the measured cell, the relaxed fractional coordinates put every atom within 0.22 Å of its measured place. One Zn atom's 4 nearest S in the measured crystal lie at a mean of 2.28 Å, and in the relaxed one the same atoms lie at a mean of 2.34 Å. Either the calculation or the measurement may be at fault, since published coordinates are often much less sure than the cell."], "notes_on_the_results": {"notes": ["Relaxed EuZnGeS₄: space group Fddd, 56 atoms in the primitive cell, 21.52 Å³ per atom, 4.61 g/cm³", "Neighbours: Eu1 and Eu3 have 8 S at 2.92 to 3.08 Å. Eu2 has 8 S (4 at 2.96 and 4 at 3.00 Å). Zn has 4 S (1 at 2.28, 2 at 2.32 and 1 at 2.43 Å) [ZnS₄, with angles of 96 to 129°]. Ge has 4 S at 2.21 to 2.35 Å [GeS₄ tetrahedron, angles 94 to 124°]. S1 has 2 Zn at 2.32 Å (74° apart) and 2 Eu at 2.95 and 3.02 Å. S2 has 2 Ge at 2.33 and 2.35 Å (86° apart) and 2 Eu at 3.00 and 3.08 Å. S3 and S4 have 1 Ge at 2.21 to 2.24 Å, 1 Zn at 2.28 to 2.43 Å (Ge–S–Zn 105 to 114°) and 2 Eu at 2.92 to 3.00 Å. The shortest Zn–Zn distance is 2.80 Å, Ge–Ge 3.20 Å, Zn–Ge 3.59 Å, Eu–Ge 3.66 Å and Eu–Zn 3.78 Å.", "DFT ends in this structure both from the starting structure and from a learned potential's guess.", "Formation energy: −1.031 eV per atom, from bcc Eu (space group Im-3m, antiferromagnetic in revPBE+D3), hcp Zn (space group P6_3/mmc), Ge (space group Fd-3m) and orthorhombic S₈ (space group Fddd).", "Magnetism: undecided, since the lowest states are too close to rank with confidence. One has a net moment of 1.7 μB per formula unit, and the results here are for another, which is antiferromagnetic, with no net moment. Spins are opposed in all of the Eu1–Eu3 pairs at 4.92 Å and in none of the Eu2–Eu3 pairs at 5.07 Å. The pairs that S bridges at over 140° are Eu–S–Eu at 5.84 Å (148 to 156°), half opposed. The moments within atomic spheres, whose radii are about 0.4 of each atom's shortest bond and so grow with it, are Eu1 ±6.63, Eu2 ±6.70, Eu3 ±6.66 μB.", "This is the lowest state found from 46 collinear starts. On the structure relaxed from parallel spins, rougher runs with fewer k-points give the states these energies in meV per Eu, by the share of pairs that are opposed: this order (all of Eu1–Eu3 at 4.92 Å, none of Eu2–Eu3 at 5.07 Å, none of Eu1–Eu3 at 5.84 Å and all of Eu2–Eu3 at 5.84 Å), −4.2; all of Eu1–Eu3 at 4.92 Å, all of Eu2–Eu3 at 5.07 Å, none of Eu1–Eu3 at 5.84 Å and none of Eu2–Eu3 at 5.84 Å, −4.0; all of Eu1–Eu3 at 4.92 Å, all of Eu2–Eu3 at 5.07 Å, half of Eu1–Eu3 at 5.84 Å and half of Eu2–Eu3 at 5.84 Å, −3.9; all of Eu1–Eu3 at 4.92 Å, all of Eu2–Eu3 at 5.07 Å, all of Eu1–Eu3 at 5.84 Å and all of Eu2–Eu3 at 5.84 Å, −3.5; parallel, 0. With the full k-points, and relaxed only where that promised a gain, this state lies 3.8 meV per Eu below parallel spins. Relaxing this order promised next to no gain, so its structure is the one to which the parallel start relaxed. The list leaves out further states, from −3.9 up.", "Band gap (revPBE+D3): none, or under 0.05 eV, as the valence and conduction bands touch or nearly do. The density of states at the Fermi level, averaged over about 0.1 eV, is 0.70 per eV per atom."]}, "run_times": {"this_calculation": ["The learned potential PET-OMat, first guess at the structure, which DFT may not use (56 atoms): 8 s on 4 vCPUs (Intel Xeon).", "revPBE+D3 single point, 55 runs (spin-polarised): from 22 s (56 atoms, 3×3×3 k-mesh, light settings) to 4.0 min (56 atoms, 72 k-points) on 16 vCPUs, summing to 64 min.", "revPBE+D3 relaxation, 2 runs (56 atoms, spin-polarised): 69 s (16 k-points, 6 steps) and 3.0 min (32 k-points, 7 steps) on 16 vCPUs (AMD EPYC).", "revPBE+D3 single point with band energies (56 atoms, 72 k-points, bands at 46 k-points, spin-polarised): 6.0 min on 16 vCPUs (Intel Xeon).", "s-dftd3, D3 dispersion energies at several volumes (56 atoms): 2 s on 4 vCPUs (AMD EPYC).", "Together these used 20 vCPU-hours."]}}